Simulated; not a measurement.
{"material": "ZrZn₂ on SiGe(110)", "family": "metallic compounds on silicon and germanium", "design": {"semiconductor": "SiGe", "face": "(110)", "contact": "ZrZn2"}, "name": "ZrZn₂ on SiGe(110)", "semiconductor": "SiGe", "semiconductor_face": "(110)", "contact": "ZrZn2", "contact_structure": "relaxed from COD 1540924", "contact_space_group": "Fd-3m", "spin": "none, so any magnetic order is left out", "terminating_element": null, "segregated_element": null, "method": "Periodic cells of alternating semiconductor and contact, each with two interfaces and its own orientation of the contact, which takes the strain. The learned potential PET-MAD chose each cell's endings and arrangement. Our DFT code then relaxed all but the semiconductor's middle in r²SCAN (PAW, 480 eV). A barrier joins r²SCAN's Fermi level to the bulk's HSE06 band edges through the electrostatic potential in that middle, with spin–orbit coupling in the valence edge. It and the interface energy are means of the cell's two interfaces. The interface energy is against the bulk semiconductor and the strained contact, whose strain energy is the learned potential's, at the chemical potentials given, which are in the middle of any range that is left free, and against the pure element for any added atoms. That with no reservoir has each cell at the potentials that favour it least, of those that the two crystals allow. A relaxation has settled once its forces are under 0.12 eV/Å and the next step promises under 0.03 eV, or once they are under 0.35 eV/Å and two steps have gained under 0.03 eV.", "check_against_measurements": {"summary": "This method failed its comparison with measurements on such contacts. Against published barriers of 12 compound contacts on Si and Ge, half of them sputtered nitrides and most with one reading, it was 0.30 eV off (root mean square). The difference between two contacts was 0.36 eV off, which is worse than the 0.26 eV of predicting none, and had the right sign in only 7 of 18 pairs that differ by 0.2 eV or more. Three of the nitrides, including the worst miss, had an amorphous layer at the interface, which the calculation lacks, but it fails without them too. SiGe and interface energies are unchecked. So these values are this method's, and aren't known to be a real contact's.", "properties": {}}, "notes": ["every interface is clean and at 0 K; the search lets the outer 3 to 4 Å of each crystal mix, which for a reactive metal can take up most or all of the contact, as that may be only 11 Å thick", "the search is short and can miss the lowest arrangement, and the barriers have no image lowering or band bending", "the k-mesh is shifted to leave out the zone's centre, so states at a band's very edge aren't sampled; a negative barrier means that the Fermi level lies in the band, and its size is rough", "VASP supplied the band edges' small steps from the k-mesh to the true extrema, and the spin–orbit shift", "SiGe is an ordered crystal, which stands for the alloy with equal parts"], "caution": "Some of these results are doubtful; see the notes after them.", "electron_barrier_eV": 0.55, "hole_barrier_eV": 0.48, "hse06_band_gap_eV": 1.03, "interface_energy_J_per_m2": 0.17, "interface_energy_with_no_reservoir_J_per_m2": 0.51, "values_are": "means over the cells", "cells_without_a_result": 0, "barrier_standard_error_eV": 0.08, "barrier_standard_error_is": "from the 0.14 eV by which such a contact's cells usually scatter", "chemical_potentials_against_the_elements_eV": {"Si": 0.01, "Ge": 0.01, "Zr": -0.5, "Zn": -0.24}, "cells": [{"contact_face": "(100)", "contact_strains_percent": [6.8, 0.7], "area_angstrom2": 87.0, "formula": "Ge52Si50Zn47Zr29", "electron_barrier_eV": 0.57, "hole_barrier_eV": 0.47, "interface_energy_J_per_m2": 0.22, "rough_electron_barriers_at_the_semiconductors_upper_and_lower_faces_from_the_field_in_its_middle_eV": [0.64, 0.49], "depth_of_the_deepest_atom_whose_bonding_differs_from_the_bulks_angstrom": 3.7, "k_mesh": [6, 2, 1], "largest_force_eV_per_angstrom": 0.084, "relaxation_settled": true, "thickest_mixed_layer_angstrom": 3.3, "contact_atoms": 76, "contact_atoms_over_3.6_angstrom_from_the_semiconductors": 48, "structure_from_the_learned_potential": {"lattice_angstrom": [[0.0, 5.545, 0.0], [-15.682, 0.0, 0.0], [0.326, 1.287, 39.674]], "species": ["Zn", "Zn", "Zn", "Zn", "Zn", "Zn", "Zr", "Zr", "Zr", "Zn", "Si", "Zn", "Zn", "Zn", "Zn", "Zr", "Zr", "Zr", "Ge", "Si", "Si", "Ge", "Ge", "Ge", "Zr", "Si", "Ge", "Si", "Si", "Si", "Ge", "Ge", "Ge", "Ge", "Si", "Ge", "Ge", "Si", "Si", "Ge", "Si", "Si", "Si", "Si", "Si", "Ge", "Ge", "Ge", "Ge", "Si", "Si", "Si", "Si", "Ge", "Ge", "Ge", "Ge", "Si", "Si", "Si", "Si", "Ge", "Ge", "Ge", "Ge", "Si", "Si", "Si", "Si", "Ge", "Ge", "Ge", "Ge", "Si", "Si", "Si", "Si", "Ge", "Ge", "Ge", "Ge", "Si", "Si", "Si", "Si", "Ge", "Ge", "Ge", "Ge", "Si", "Si", "Si", "Si", "Ge", "Ge", "Ge", "Ge", "Ge", "Si", "Si", "Ge", "Si", "Ge", "Si", "Ge", "Ge", "Ge", "Si", "Si", "Si", "Ge", "Si", "Zr", "Ge", "Ge", "Si", "Ge", "Ge", "Ge", "Si", "Si", "Zr", "Zr", "Zr", "Zn", "Zn", "Zn", "Zn", "Zn", "Zn", "Zr", "Zr", "Zr", "Zn", "Zn", "Zn", "Zn", "Zn", "Zn", "Zr", "Zr", "Zr", "Zn", "Zn", "Zn", "Zn", "Zn", "Zn", "Zr", "Zr", "Zr", "Zn", "Zn", "Zn", "Zn", "Zn", "Zn", "Zr", "Zr", "Zr", "Zn", "Zn", "Zn", "Zn", "Zn", "Zn", "Zr", "Zr", "Zr", "Zn", "Zn", "Zn", "Zn", "Zn", "Zn", "Zr", "Zr", "Zr"], "cartesian_positions_angstrom": [[-9.485, 4.971, -15.52], [-6.863, 4.974, -15.453], [-12.067, 5.01, -15.443], [-4.301, 5.037, -15.428], [-14.714, 4.987, -15.383], [-1.642, 4.986, -15.368], [-10.698, 2.198, -14.666], [-5.64, 2.142, -14.534], [-0.352, 2.184, -14.423], [-3.119, 3.39, -13.905], [-8.182, 0.961, -13.808], [-8.202, 3.609, -13.774], [-13.338, 3.641, -13.666], [-2.96, 0.898, -13.638], [-13.324, 0.842, -13.618], [-10.617, 5.129, -12.691], [-0.293, 4.938, -12.59], [-5.732, 5.177, -12.58], [-11.516, 2.519, -12.166], [-6.424, 2.558, -11.992], [-1.67, 2.474, -11.973], [-14.808, 2.349, -11.969], [-2.995, 4.685, -11.823], [-8.662, 3.531, -11.284], [-13.202, 4.14, -10.557], [-11.612, 0.771, -10.422], [-5.937, 1.304, -9.944], [-0.013, 5.423, -9.873], [-7.873, 5.371, -9.836], [-3.888, 5.581, -9.822], [-1.893, 1.431, -9.78], [-9.47, 1.618, -9.766], [-13.847, 1.429, -9.695], [-11.741, 4.231, -8.033], [-5.901, 2.722, -7.92], [0.0, 4.167, -7.802], [-3.939, 4.13, -7.889], [-1.948, 2.8, -7.829], [-13.69, 2.821, -7.747], [-7.819, 4.162, -7.769], [-9.795, 2.824, -7.757], [-11.759, -0.043, -5.956], [-7.82, 0.027, -5.854], [-3.929, -0.022, -5.905], [-0.006, 0.025, -5.869], [-13.699, 1.358, -5.85], [-9.814, 1.37, -5.864], [-5.861, 1.397, -5.9], [-1.975, 1.388, -5.887], [-9.802, 2.772, -3.921], [-5.881, 2.772, -3.921], [-1.96, 2.772, -3.921], [-13.722, 2.772, -3.921], [-11.762, 4.158, -3.921], [-7.841, 4.158, -3.921], [-3.921, 4.158, -3.921], [0.0, 4.158, -3.921], [-7.841, 0.0, -1.96], [-3.921, 0.0, -1.96], [0.0, 0.0, -1.96], [-11.762, 0.0, -1.96], [-9.802, 1.386, -1.96], [-5.881, 1.386, -1.96], [-1.96, 1.386, -1.96], [-13.722, 1.386, -1.96], [-5.881, 2.772, 0.0], [-1.96, 2.772, 0.0], [-13.722, 2.772, 0.0], [-9.802, 2.772, 0.0], [-7.841, 4.158, 0.0], [-3.921, 4.158, 0.0], [0.0, 4.158, 0.0], [-11.762, 4.158, 0.0], [-3.921, 0.0, 1.96], [0.0, 0.0, 1.96], [-11.762, 0.0, 1.96], [-7.841, 0.0, 1.96], [-5.881, 1.386, 1.96], [-1.96, 1.386, 1.96], [-13.722, 1.386, 1.96], [-9.802, 1.386, 1.96], [-1.96, 2.772, 3.921], [-13.722, 2.772, 3.921], [-9.802, 2.772, 3.921], [-5.881, 2.772, 3.921], [-3.921, 4.158, 3.921], [0.0, 4.158, 3.921], [-11.762, 4.158, 3.921], [-7.841, 4.158, 3.921], [-0.002, 0.076, 5.803], [-11.72, -0.019, 5.906], [-7.855, -0.069, 5.975], [-3.963, -0.009, 5.903], [-2.0, 1.389, 5.866], [-13.68, 1.384, 5.866], [-9.768, 1.379, 5.892], [-5.927, 1.373, 5.89], [-15.687, 4.174, 7.667], [-13.722, 2.843, 7.766], [-1.968, 2.835, 7.777], [-11.696, 4.108, 7.864], [-5.972, 2.782, 7.843], [-3.981, 4.123, 7.862], [-9.725, 2.721, 7.893], [-7.866, 4.268, 8.115], [-13.763, 1.416, 9.646], [-1.924, 1.394, 9.652], [-15.676, 5.5, 9.626], [-9.768, 1.294, 9.782], [-11.818, 5.572, 9.774], [-5.933, 1.366, 9.774], [-3.857, 5.535, 9.806], [-7.84, 4.995, 10.945], [-10.148, 3.383, 11.26], [-15.703, 3.757, 11.36], [-5.569, 3.4, 11.368], [-13.012, 4.743, 11.766], [-2.665, 4.718, 11.776], [-7.836, 2.148, 11.822], [-13.074, 2.119, 11.863], [-2.63, 2.092, 11.868], [-15.69, 1.027, 12.234], [-10.522, 0.614, 12.347], [-5.174, 0.583, 12.346], [-4.006, 3.43, 13.565], [-11.724, 3.448, 13.591], [-9.091, 3.585, 13.585], [-6.628, 3.587, 13.602], [-14.344, 3.453, 13.681], [-1.375, 3.425, 13.696], [-13.073, 0.706, 14.202], [-2.63, 0.689, 14.209], [-7.857, 0.694, 14.274], [-10.429, 2.062, 15.234], [-15.699, 4.924, 15.238], [-5.274, 2.055, 15.242], [-5.23, 4.899, 15.249], [-10.472, 4.904, 15.249], [-15.689, 2.03, 15.261], [-7.856, 3.475, 16.179], [-2.651, 3.48, 16.195], [-13.07, 3.491, 16.196], [-6.552, 0.701, 17.03], [-1.332, 0.708, 17.038], [-11.787, 0.725, 17.016], [-3.925, 0.714, 17.027], [-14.378, 0.708, 17.039], [-9.156, 0.705, 17.029], [-5.237, 3.485, 17.946], [-15.695, 3.485, 17.94], [-10.47, 3.487, 17.944], [-2.622, 4.876, 18.843], [-13.088, 4.884, 18.843], [-7.853, 4.875, 18.828], [-2.62, 2.083, 18.849], [-13.091, 2.09, 18.846], [-7.852, 2.088, 18.83], [-5.234, 0.711, 19.73], [-15.696, 0.714, 19.749], [-10.478, 0.715, 19.714], [-3.929, 3.48, 20.627], [-14.4, 3.488, 20.646], [-9.16, 3.485, 20.612], [-1.306, 3.482, 20.638], [-11.791, 3.492, 20.627], [-6.542, 3.486, 20.619], [-2.621, 0.695, 21.553], [-13.085, 0.72, 21.556], [-7.848, 0.716, 21.501], [-15.695, 2.094, 22.47], [-10.478, 2.094, 22.379], [-5.25, 2.094, 22.411], [-15.702, 4.869, 22.487], [-10.48, 4.892, 22.391], [-5.232, 4.869, 22.434], [-2.617, 3.444, 23.287], [-13.101, 3.502, 23.324], [-7.826, 3.481, 23.303]]}, "structure_relaxed_in_r2scan": {"lattice_angstrom": [[0.0, 5.545, 0.0], [-15.682, 0.0, 0.0], [0.315, 1.257, 39.574]], "species": ["Zn", "Zn", "Zn", "Zn", "Zn", "Zn", "Zr", "Zr", "Zr", "Zn", "Si", "Zn", "Zn", "Zn", "Zn", "Zr", "Zr", "Zr", "Ge", "Si", "Si", "Ge", "Ge", "Ge", "Zr", "Si", "Ge", "Si", "Si", "Si", "Ge", "Ge", "Ge", "Ge", "Si", "Ge", "Ge", "Si", "Si", "Ge", "Si", "Si", "Si", "Si", "Si", "Ge", "Ge", "Ge", "Ge", "Si", "Si", "Si", "Si", "Ge", "Ge", "Ge", "Ge", "Si", "Si", "Si", "Si", "Ge", "Ge", "Ge", "Ge", "Si", "Si", "Si", "Si", "Ge", "Ge", "Ge", "Ge", "Si", "Si", "Si", "Si", "Ge", "Ge", "Ge", "Ge", "Si", "Si", "Si", "Si", "Ge", "Ge", "Ge", "Ge", "Si", "Si", "Si", "Si", "Ge", "Ge", "Ge", "Ge", "Ge", "Si", "Si", "Ge", "Si", "Ge", "Si", "Ge", "Ge", "Ge", "Si", "Si", "Si", "Ge", "Si", "Zr", "Ge", "Ge", "Si", "Ge", "Ge", "Ge", "Si", "Si", "Zr", "Zr", "Zr", "Zn", "Zn", "Zn", "Zn", "Zn", "Zn", "Zr", "Zr", "Zr", "Zn", "Zn", "Zn", "Zn", "Zn", "Zn", "Zr", "Zr", "Zr", "Zn", "Zn", "Zn", "Zn", "Zn", "Zn", "Zr", "Zr", "Zr", "Zn", "Zn", "Zn", "Zn", "Zn", "Zn", "Zr", "Zr", "Zr", "Zn", "Zn", "Zn", "Zn", "Zn", "Zn", "Zr", "Zr", "Zr", "Zn", "Zn", "Zn", "Zn", "Zn", "Zn", "Zr", "Zr", "Zr"], "cartesian_positions_angstrom": [[-9.452, 5.003, -15.476], [-6.845, 5.05, -15.384], [-12.046, 5.048, -15.38], [-4.278, 5.033, -15.389], [-14.689, 5.032, -15.356], [-1.648, 5.0, -15.346], [-10.677, 2.263, -14.603], [-5.574, 2.184, -14.492], [-0.343, 2.219, -14.424], [-3.086, 3.418, -13.828], [-8.176, 0.988, -13.754], [-8.164, 3.634, -13.749], [-13.384, 3.682, -13.611], [-2.954, 0.887, -13.57], [-13.327, 0.886, -13.581], [-10.58, 5.178, -12.656], [-0.267, 4.98, -12.589], [-5.69, 5.198, -12.514], [-11.561, 2.641, -12.114], [-6.478, 2.53, -11.998], [-1.682, 2.438, -11.955], [-14.845, 2.391, -11.912], [-2.915, 4.68, -11.762], [-8.676, 3.477, -11.259], [-13.232, 4.186, -10.489], [-11.671, 0.86, -10.48], [-5.971, 1.247, -9.933], [-0.095, 5.433, -9.899], [-7.911, 5.331, -9.805], [-3.89, 5.56, -9.793], [-1.942, 1.458, -9.746], [-9.506, 1.582, -9.742], [-13.903, 1.415, -9.677], [-11.73, 4.255, -8.03], [-5.908, 2.702, -7.913], [0.007, 4.177, -7.828], [-3.955, 4.129, -7.872], [-1.954, 2.819, -7.801], [-13.689, 2.832, -7.741], [-7.836, 4.133, -7.75], [-9.812, 2.806, -7.738], [-11.76, -0.049, -5.944], [-7.821, 0.019, -5.848], [-3.94, -0.022, -5.896], [-0.002, 0.021, -5.879], [-13.699, 1.355, -5.847], [-9.816, 1.357, -5.853], [-5.868, 1.386, -5.893], [-1.978, 1.38, -5.882], [-9.802, 2.772, -3.921], [-5.881, 2.772, -3.921], [-1.96, 2.772, -3.921], [-13.722, 2.772, -3.921], [-11.762, 4.158, -3.921], [-7.841, 4.158, -3.921], [-3.921, 4.158, -3.921], [0.0, 4.158, -3.921], [-7.841, 0.0, -1.96], [-3.921, 0.0, -1.96], [0.0, 0.0, -1.96], [-11.762, 0.0, -1.96], [-9.802, 1.386, -1.96], [-5.881, 1.386, -1.96], [-1.96, 1.386, -1.96], [-13.722, 1.386, -1.96], [-5.881, 2.772, 0.0], [-1.96, 2.772, 0.0], [-13.722, 2.772, 0.0], [-9.802, 2.772, 0.0], [-7.841, 4.158, 0.0], [-3.921, 4.158, 0.0], [0.0, 4.158, 0.0], [-11.762, 4.158, 0.0], [-3.921, 0.0, 1.96], [0.0, 0.0, 1.96], [-11.762, 0.0, 1.96], [-7.841, 0.0, 1.96], [-5.881, 1.386, 1.96], [-1.96, 1.386, 1.96], [-13.722, 1.386, 1.96], [-9.802, 1.386, 1.96], [-1.96, 2.772, 3.921], [-13.722, 2.772, 3.921], [-9.802, 2.772, 3.921], [-5.881, 2.772, 3.921], [-3.921, 4.158, 3.921], [0.0, 4.158, 3.921], [-11.762, 4.158, 3.921], [-7.841, 4.158, 3.921], [-0.001, 0.077, 5.803], [-11.726, -0.012, 5.901], [-7.853, -0.08, 5.968], [-3.954, -0.002, 5.899], [-1.996, 1.393, 5.867], [-13.685, 1.389, 5.869], [-9.768, 1.372, 5.892], [-5.927, 1.365, 5.885], [-15.688, 4.184, 7.67], [-13.722, 2.854, 7.767], [-1.967, 2.842, 7.774], [-11.684, 4.111, 7.86], [-5.974, 2.775, 7.828], [-3.993, 4.118, 7.85], [-9.725, 2.719, 7.884], [-7.862, 4.272, 8.121], [-13.729, 1.394, 9.628], [-1.97, 1.369, 9.631], [-15.682, 5.532, 9.6], [-9.773, 1.382, 9.844], [-11.807, 5.525, 9.803], [-5.889, 1.447, 9.826], [-3.866, 5.453, 9.843], [-7.838, 5.032, 10.935], [-10.198, 3.441, 11.223], [-15.685, 3.689, 11.292], [-5.522, 3.464, 11.303], [-13.088, 4.758, 11.782], [-2.583, 4.738, 11.801], [-7.832, 2.179, 11.733], [-13.079, 2.101, 11.861], [-2.607, 2.089, 11.862], [-15.682, 0.996, 12.236], [-10.529, 0.572, 12.344], [-5.164, 0.559, 12.333], [-3.986, 3.458, 13.531], [-11.733, 3.474, 13.555], [-9.096, 3.61, 13.542], [-6.606, 3.619, 13.546], [-14.372, 3.423, 13.654], [-1.336, 3.408, 13.667], [-13.08, 0.699, 14.238], [-2.618, 0.687, 14.238], [-7.85, 0.714, 14.19], [-10.43, 2.053, 15.18], [-15.692, 4.929, 15.225], [-5.266, 2.055, 15.19], [-5.209, 4.902, 15.222], [-10.481, 4.9, 15.223], [-15.69, 2.023, 15.256], [-7.849, 3.478, 16.147], [-2.646, 3.468, 16.169], [-13.057, 3.48, 16.164], [-6.548, 0.708, 16.991], [-1.319, 0.704, 17.04], [-11.758, 0.734, 17.014], [-3.943, 0.723, 17.018], [-14.379, 0.702, 17.04], [-9.154, 0.705, 16.992], [-5.24, 3.516, 17.919], [-15.691, 3.455, 17.924], [-10.464, 3.5, 17.919], [-2.619, 4.861, 18.802], [-13.08, 4.869, 18.798], [-7.851, 4.872, 18.785], [-2.614, 2.088, 18.807], [-13.092, 2.104, 18.802], [-7.855, 2.094, 18.793], [-5.215, 0.752, 19.731], [-15.686, 0.7, 19.745], [-10.489, 0.726, 19.726], [-3.928, 3.477, 20.582], [-14.391, 3.493, 20.619], [-9.161, 3.491, 20.573], [-1.308, 3.479, 20.603], [-11.787, 3.51, 20.59], [-6.54, 3.491, 20.577], [-2.617, 0.659, 21.469], [-13.098, 0.734, 21.475], [-7.852, 0.682, 21.405], [-15.696, 2.098, 22.428], [-10.486, 2.121, 22.361], [-5.247, 2.094, 22.378], [-15.7, 4.864, 22.454], [-10.468, 4.903, 22.362], [-5.233, 4.867, 22.392], [-2.64, 3.407, 23.249], [-13.072, 3.516, 23.276], [-7.826, 3.471, 23.243]]}}, {"contact_face": "(100)", "contact_strains_percent": [6.8, 0.7], "area_angstrom2": 87.0, "formula": "Ge55Si55Zn48Zr31", "electron_barrier_eV": 0.57, "hole_barrier_eV": 0.47, "interface_energy_J_per_m2": 0.28, "rough_electron_barriers_at_the_semiconductors_upper_and_lower_faces_from_the_field_in_its_middle_eV": [0.66, 0.47], "k_mesh": [4, 2, 1], "largest_force_eV_per_angstrom": 0.093, "relaxation_settled": true, "thickest_mixed_layer_angstrom": 2.5, "contact_atoms": 79, "contact_atoms_over_3.6_angstrom_from_the_semiconductors": 49, "structure_from_the_learned_potential": {"lattice_angstrom": [[-7.841, 0.0, 0.0], [-3.921, -11.089, 0.0], [0.636, -3.068, 42.24]], "species": ["Zn", "Zn", "Zn", "Zn", "Zn", "Zn", "Zr", "Zr", "Zr", "Zn", "Zn", "Zn", "Zn", "Zn", "Zn", "Zr", "Zr", "Zr", "Si", "Ge", "Si", "Si", "Si", "Ge", "Ge", "Zr", "Ge", "Ge", "Si", "Si", "Zr", "Ge", "Ge", "Si", "Si", "Si", "Ge", "Ge", "Ge", "Si", "Si", "Si", "Ge", "Si", "Si", "Si", "Ge", "Ge", "Ge", "Ge", "Si", "Si", "Si", "Si", "Si", "Ge", "Ge", "Ge", "Ge", "Si", "Si", "Si", "Si", "Ge", "Ge", "Ge", "Ge", "Si", "Si", "Si", "Si", "Ge", "Ge", "Ge", "Ge", "Si", "Si", "Si", "Si", "Ge", "Ge", "Ge", "Ge", "Si", "Si", "Si", "Si", "Ge", "Ge", "Ge", "Ge", "Si", "Si", "Si", "Si", "Ge", "Ge", "Ge", "Ge", "Si", "Si", "Si", "Si", "Ge", "Ge", "Ge", "Ge", "Si", "Ge", "Si", "Ge", "Ge", "Si", "Si", "Ge", "Si", "Ge", "Si", "Ge", "Si", "Ge", "Si", "Ge", "Zr", "Zr", "Zr", "Ge", "Si", "Si", "Ge", "Ge", "Si", "Zr", "Zr", "Ge", "Zn", "Zn", "Zn", "Zn", "Zn", "Zn", "Zr", "Zr", "Zr", "Zn", "Zn", "Zn", "Zn", "Zn", "Zn", "Zr", "Zr", "Zr", "Zn", "Zn", "Zn", "Zn", "Zn", "Zn", "Zr", "Zr", "Zr", "Zn", "Zn", "Zn", "Zn", "Zn", "Zn", "Zr", "Zr", "Zr", "Zn", "Zn", "Zn", "Zn", "Zn", "Zn", "Zr", "Zr", "Zr", "Zn", "Zn", "Zn", "Zn", "Zn", "Zn", "Zr", "Zr", "Zr"], "cartesian_positions_angstrom": [[-10.603, -9.99, -17.468], [-6.713, -6.282, -17.448], [-8.641, -4.426, -17.436], [-2.739, -2.547, -17.433], [-4.671, -0.749, -17.432], [-4.68, -8.098, -17.398], [-5.681, -3.49, -16.588], [-9.601, -7.239, -16.598], [-5.666, -10.896, -16.426], [-3.008, -4.489, -15.875], [-6.667, -0.84, -15.744], [-8.546, -9.893, -15.812], [-6.675, -8.147, -15.686], [-8.602, -2.536, -15.648], [-4.928, -6.166, -15.597], [-7.73, -5.342, -14.685], [-3.55, -9.202, -14.701], [-3.656, -1.587, -14.517], [-2.828, -6.409, -14.326], [-6.251, -2.994, -14.064], [-8.72, -7.796, -14.014], [-6.599, -10.0, -13.918], [-0.835, -0.508, -13.916], [-1.944, -3.801, -13.663], [-9.434, -10.834, -13.579], [-4.554, -4.784, -12.875], [-4.009, -7.646, -12.473], [-6.876, -6.343, -12.222], [-9.795, -8.806, -12.12], [-6.129, -8.634, -12.011], [-9.684, -5.917, -11.828], [-4.077, -1.37, -11.722], [-8.153, -1.395, -11.696], [-6.1, -2.625, -11.675], [-2.202, -2.871, -11.481], [-3.847, -5.537, -9.933], [-5.972, -9.689, -9.844], [-9.827, -9.754, -9.857], [-5.861, -4.174, -9.837], [-7.738, -5.649, -9.852], [-4.014, -11.048, -9.806], [-3.954, -0.032, -9.763], [-1.874, -4.205, -9.534], [-9.841, -8.307, -7.922], [-5.85, -2.775, -7.862], [-5.901, -8.333, -7.87], [-3.964, -6.926, -7.939], [-7.79, -1.35, -7.836], [-3.899, -1.4, -7.804], [-7.851, -6.968, -7.853], [-1.897, -2.727, -7.709], [-7.837, -5.562, -5.892], [-3.935, -5.571, -5.923], [-3.923, 0.018, -5.871], [0.021, 0.019, -5.87], [-9.799, -9.669, -5.915], [-5.87, -9.704, -5.889], [-5.881, -4.162, -5.895], [-1.96, -4.195, -5.836], [-5.881, -2.772, -3.921], [-1.96, -2.772, -3.921], [-5.881, -8.317, -3.921], [-9.802, -8.317, -3.921], [-7.841, -6.931, -3.921], [-3.921, -6.931, -3.921], [-3.921, -1.386, -3.921], [-7.841, -1.386, -3.921], [-3.921, 0.0, -1.96], [0.0, 0.0, -1.96], [-3.921, -5.545, -1.96], [-7.841, -5.545, -1.96], [-5.881, -4.158, -1.96], [-1.96, -4.158, -1.96], [-5.881, -9.703, -1.96], [-9.802, -9.703, -1.96], [-5.881, -8.317, 0.0], [-9.802, -8.317, 0.0], [-1.96, -2.772, 0.0], [-5.881, -2.772, 0.0], [-3.921, -1.386, 0.0], [-7.841, -1.386, 0.0], [-3.921, -6.931, 0.0], [-7.841, -6.931, 0.0], [-3.921, -5.545, 1.96], [-7.841, -5.545, 1.96], [0.0, 0.0, 1.96], [-3.921, 0.0, 1.96], [-5.881, -9.703, 1.96], [-9.802, -9.703, 1.96], [-1.96, -4.158, 1.96], [-5.881, -4.158, 1.96], [-1.96, -2.772, 3.921], [-5.881, -2.772, 3.921], [-9.802, -8.317, 3.921], [-5.881, -8.317, 3.921], [-3.921, -6.931, 3.921], [-7.841, -6.931, 3.921], [-7.841, -1.386, 3.921], [-3.921, -1.386, 3.921], [-0.017, -0.002, 5.883], [-3.914, 0.017, 5.853], [-7.847, -5.568, 5.913], [-3.917, -5.548, 5.913], [-1.958, -4.172, 5.898], [-5.889, -4.178, 5.881], [-9.812, -9.711, 5.863], [-5.872, -9.671, 5.9], [-9.801, -8.273, 7.787], [-7.89, -1.45, 7.803], [-5.913, -2.808, 7.846], [-7.82, -6.935, 7.919], [-3.884, -6.871, 7.94], [-2.029, -2.822, 7.892], [-5.829, -8.279, 7.877], [-3.955, -1.434, 7.741], [-7.73, -11.136, 9.64], [-9.805, -9.732, 9.627], [-7.756, -0.271, 9.868], [-5.902, -4.246, 9.787], [-7.941, -5.505, 9.872], [-5.841, -9.677, 9.802], [-3.907, -5.546, 10.01], [-1.925, -3.959, 10.033], [-5.336, -0.288, 11.761], [-8.429, -2.037, 11.965], [-11.948, -9.621, 11.942], [-4.786, -6.808, 11.94], [-9.433, -8.523, 11.812], [-3.617, -2.229, 12.15], [-8.48, -6.253, 12.102], [-2.446, -0.027, 12.396], [-5.809, -3.195, 11.943], [-6.926, -8.49, 12.929], [-3.024, -4.693, 12.831], [-6.99, -0.591, 13.864], [-6.06, -5.598, 13.845], [-8.068, -3.986, 13.977], [-3.917, -7.622, 14.114], [-2.342, -2.029, 14.285], [-4.046, -0.148, 14.325], [-9.894, -9.296, 14.088], [-5.264, -2.77, 14.585], [-5.162, -10.323, 14.931], [-8.949, -6.604, 14.823], [-4.112, -5.617, 15.671], [-6.04, -7.486, 15.721], [-7.957, -9.275, 15.818], [-9.946, -3.951, 15.791], [-8.054, -2.02, 15.796], [-5.966, 0.007, 16.085], [-6.973, -4.733, 16.594], [-3.138, -1.071, 16.817], [-10.956, -8.404, 16.736], [-9.981, -5.688, 17.58], [-6.056, -2.01, 17.563], [-6.038, -9.32, 17.615], [-7.973, -7.467, 17.574], [-4.116, -3.824, 17.53], [-8.048, -0.131, 17.624], [-8.957, -2.903, 18.463], [-8.956, -10.231, 18.565], [-5.071, -6.561, 18.464], [-9.955, -7.484, 19.391], [-6.046, -3.809, 19.363], [-2.119, -0.098, 19.423], [-7.996, -5.639, 19.359], [-4.113, -1.985, 19.417], [-11.924, -9.343, 19.407], [-3.108, -4.713, 20.269], [-7.027, -1.046, 20.29], [-7.006, -8.4, 20.298], [-6.041, -5.639, 21.179], [-2.107, -1.978, 21.169], [-9.962, -9.341, 21.185], [-4.092, -7.477, 21.166], [-8.002, -3.802, 21.18], [-4.082, -0.117, 21.2], [-5.069, -2.89, 22.104], [-5.063, -10.272, 22.104], [-8.984, -6.565, 22.078], [-6.043, -7.488, 22.985], [-9.947, -3.807, 22.994], [-6.063, -0.116, 22.967], [-4.07, -5.638, 22.975], [-8.022, -1.947, 23.019], [-8.002, -9.33, 22.972], [-7.047, -4.728, 23.862], [-3.076, -1.047, 23.83], [-10.965, -8.426, 23.802]]}, "structure_relaxed_in_r2scan": {"lattice_angstrom": [[-7.841, 0.0, 0.0], [-3.921, -11.089, 0.0], [0.713, -3.086, 42.221]], "species": ["Zn", "Zn", "Zn", "Zn", "Zn", "Zn", "Zr", "Zr", "Zr", "Zn", "Zn", "Zn", "Zn", "Zn", "Zn", "Zr", "Zr", "Zr", "Si", "Ge", "Si", "Si", "Si", "Ge", "Ge", "Zr", "Ge", "Ge", "Si", "Si", "Zr", "Ge", "Ge", "Si", "Si", "Si", "Ge", "Ge", "Ge", "Si", "Si", "Si", "Ge", "Si", "Si", "Si", "Ge", "Ge", "Ge", "Ge", "Si", "Si", "Si", "Si", "Si", "Ge", "Ge", "Ge", "Ge", "Si", "Si", "Si", "Si", "Ge", "Ge", "Ge", "Ge", "Si", "Si", "Si", "Si", "Ge", "Ge", "Ge", "Ge", "Si", "Si", "Si", "Si", "Ge", "Ge", "Ge", "Ge", "Si", "Si", "Si", "Si", "Ge", "Ge", "Ge", "Ge", "Si", "Si", "Si", "Si", "Ge", "Ge", "Ge", "Ge", "Si", "Si", "Si", "Si", "Ge", "Ge", "Ge", "Ge", "Si", "Ge", "Si", "Ge", "Ge", "Si", "Si", "Ge", "Si", "Ge", "Si", "Ge", "Si", "Ge", "Si", "Ge", "Zr", "Zr", "Zr", "Ge", "Si", "Si", "Ge", "Ge", "Si", "Zr", "Zr", "Ge", "Zn", "Zn", "Zn", "Zn", "Zn", "Zn", "Zr", "Zr", "Zr", "Zn", "Zn", "Zn", "Zn", "Zn", "Zn", "Zr", "Zr", "Zr", "Zn", "Zn", "Zn", "Zn", "Zn", "Zn", "Zr", "Zr", "Zr", "Zn", "Zn", "Zn", "Zn", "Zn", "Zn", "Zr", "Zr", "Zr", "Zn", "Zn", "Zn", "Zn", "Zn", "Zn", "Zr", "Zr", "Zr", "Zn", "Zn", "Zn", "Zn", "Zn", "Zn", "Zr", "Zr", "Zr"], "cartesian_positions_angstrom": [[-10.687, -9.981, -17.472], [-6.799, -6.293, -17.422], [-8.692, -4.417, -17.414], [-2.801, -2.537, -17.441], [-4.725, -0.717, -17.427], [-4.76, -8.085, -17.399], [-5.762, -3.525, -16.642], [-9.667, -7.23, -16.576], [-5.752, -10.913, -16.441], [-3.076, -4.436, -15.881], [-6.763, -0.823, -15.806], [-8.649, -9.915, -15.763], [-6.722, -8.161, -15.647], [-8.674, -2.541, -15.604], [-4.94, -6.201, -15.624], [-7.787, -5.35, -14.63], [-3.749, -9.107, -14.672], [-3.79, -1.572, -14.486], [-2.84, -6.359, -14.32], [-6.29, -3.004, -14.1], [-8.748, -7.833, -13.994], [-6.601, -10.057, -13.918], [-0.745, -0.517, -13.923], [-2.047, -3.799, -13.652], [-9.712, -10.9, -13.558], [-4.648, -4.854, -12.913], [-3.991, -7.595, -12.337], [-6.922, -6.417, -12.186], [-9.829, -8.856, -12.144], [-6.089, -8.689, -12.028], [-9.715, -5.924, -11.809], [-3.928, -1.405, -11.684], [-8.045, -1.402, -11.707], [-5.974, -2.633, -11.667], [-2.074, -2.887, -11.451], [-3.865, -5.456, -9.896], [-5.916, -9.699, -9.836], [-9.771, -9.739, -9.852], [-5.869, -4.127, -9.774], [-7.666, -5.683, -9.832], [-3.95, -11.048, -9.81], [-3.908, -0.03, -9.763], [-1.819, -4.261, -9.521], [-9.809, -8.305, -7.912], [-5.861, -2.746, -7.81], [-5.852, -8.336, -7.865], [-3.93, -6.906, -7.951], [-7.79, -1.326, -7.827], [-3.89, -1.4, -7.814], [-7.807, -6.993, -7.845], [-1.882, -2.725, -7.73], [-7.824, -5.562, -5.898], [-3.916, -5.567, -5.924], [-3.902, 0.012, -5.875], [0.03, 0.024, -5.859], [-9.785, -9.675, -5.911], [-5.853, -9.702, -5.886], [-5.87, -4.166, -5.879], [-1.947, -4.184, -5.848], [-5.881, -2.772, -3.921], [-1.96, -2.772, -3.921], [-5.881, -8.317, -3.921], [-9.802, -8.317, -3.921], [-7.841, -6.931, -3.921], [-3.921, -6.931, -3.921], [-3.921, -1.386, -3.921], [-7.841, -1.386, -3.921], [-3.921, 0.0, -1.96], [0.0, 0.0, -1.96], [-3.921, -5.545, -1.96], [-7.841, -5.545, -1.96], [-5.881, -4.158, -1.96], [-1.96, -4.158, -1.96], [-5.881, -9.703, -1.96], [-9.802, -9.703, -1.96], [-5.881, -8.317, 0.0], [-9.802, -8.317, 0.0], [-1.96, -2.772, 0.0], [-5.881, -2.772, 0.0], [-3.921, -1.386, 0.0], [-7.841, -1.386, 0.0], [-3.921, -6.931, 0.0], [-7.841, -6.931, 0.0], [-3.921, -5.545, 1.96], [-7.841, -5.545, 1.96], [0.0, 0.0, 1.96], [-3.921, 0.0, 1.96], [-5.881, -9.703, 1.96], [-9.802, -9.703, 1.96], [-1.96, -4.158, 1.96], [-5.881, -4.158, 1.96], [-1.96, -2.772, 3.921], [-5.881, -2.772, 3.921], [-9.802, -8.317, 3.921], [-5.881, -8.317, 3.921], [-3.921, -6.931, 3.921], [-7.841, -6.931, 3.921], [-7.841, -1.386, 3.921], [-3.921, -1.386, 3.921], [-0.019, 0.01, 5.865], [-3.917, 0.017, 5.845], [-7.851, -5.569, 5.918], [-3.912, -5.54, 5.901], [-1.961, -4.161, 5.898], [-5.892, -4.177, 5.885], [-9.809, -9.715, 5.858], [-5.878, -9.669, 5.896], [-9.799, -8.294, 7.783], [-7.902, -1.44, 7.768], [-5.924, -2.796, 7.846], [-7.828, -6.938, 7.928], [-3.868, -6.865, 7.921], [-2.043, -2.803, 7.886], [-5.822, -8.264, 7.859], [-3.973, -1.408, 7.741], [-7.753, -11.082, 9.615], [-9.886, -9.729, 9.659], [-7.782, -0.36, 9.881], [-5.902, -4.23, 9.79], [-7.953, -5.481, 9.866], [-5.834, -9.662, 9.793], [-3.912, -5.535, 9.979], [-1.906, -3.902, 10.051], [-5.296, -0.302, 11.775], [-8.383, -1.986, 12.018], [-11.92, -9.67, 11.915], [-4.808, -6.87, 11.869], [-9.452, -8.503, 11.818], [-3.608, -2.261, 12.237], [-8.468, -6.231, 12.118], [-2.446, -0.026, 12.424], [-5.771, -3.17, 11.939], [-6.946, -8.504, 12.926], [-3.028, -4.728, 12.848], [-6.952, -0.548, 13.883], [-6.056, -5.61, 13.812], [-8.069, -3.981, 14.004], [-3.957, -7.618, 14.077], [-2.334, -2.06, 14.307], [-4.028, -0.17, 14.359], [-9.882, -9.279, 14.097], [-5.249, -2.783, 14.631], [-5.158, -10.318, 14.949], [-8.954, -6.607, 14.823], [-4.121, -5.608, 15.654], [-6.04, -7.483, 15.713], [-7.952, -9.267, 15.812], [-9.945, -3.954, 15.802], [-8.041, -2.015, 15.789], [-5.935, 0.013, 16.109], [-6.938, -4.73, 16.598], [-3.119, -1.066, 16.869], [-10.971, -8.384, 16.718], [-9.974, -5.685, 17.569], [-6.059, -2.0, 17.576], [-6.022, -9.304, 17.617], [-7.968, -7.474, 17.57], [-4.134, -3.832, 17.516], [-8.036, -0.134, 17.639], [-8.926, -2.91, 18.466], [-8.956, -10.206, 18.607], [-5.059, -6.56, 18.469], [-9.967, -7.474, 19.384], [-6.041, -3.813, 19.361], [-2.109, -0.079, 19.434], [-7.99, -5.644, 19.348], [-4.112, -1.983, 19.417], [-11.905, -9.342, 19.396], [-3.09, -4.687, 20.232], [-7.009, -1.044, 20.281], [-6.996, -8.394, 20.291], [-6.047, -5.643, 21.178], [-2.096, -1.974, 21.168], [-9.964, -9.352, 21.192], [-4.09, -7.466, 21.151], [-8.002, -3.8, 21.167], [-4.066, -0.128, 21.211], [-5.063, -2.912, 22.075], [-5.06, -10.276, 22.089], [-8.996, -6.586, 22.054], [-6.038, -7.517, 22.965], [-9.933, -3.821, 22.983], [-6.055, -0.129, 22.966], [-4.068, -5.624, 22.963], [-8.029, -1.949, 23.014], [-8.008, -9.33, 22.962], [-7.072, -4.733, 23.826], [-3.075, -1.069, 23.834], [-10.964, -8.447, 23.762]]}}, {"contact_face": "(110)", "contact_strains_percent": [6.8, 6.8], "area_angstrom2": 43.5, "formula": "Ge26Si25Zn19Zr14", "electron_barrier_eV": 0.53, "hole_barrier_eV": 0.5, "interface_energy_J_per_m2": 0.0, "rough_electron_barriers_at_the_semiconductors_upper_and_lower_faces_from_the_field_in_its_middle_eV": [0.47, 0.59], "k_mesh": [6, 4, 1], "largest_force_eV_per_angstrom": 0.135, "relaxation_settled": true, "thickest_mixed_layer_angstrom": 2.1, "contact_atoms": 33, "contact_atoms_over_3.6_angstrom_from_the_semiconductors": 17, "structure_from_the_learned_potential": {"lattice_angstrom": [[0.0, 5.545, 0.0], [-7.841, 0.0, 0.0], [-1.84, -1.448, 38.111]], "species": ["Zn", "Zn", "Zn", "Zn", "Zr", "Zr", "Ge", "Zn", "Si", "Ge", "Ge", "Zr", "Zr", "Si", "Si", "Ge", "Si", "Ge", "Si", "Ge", "Si", "Si", "Ge", "Ge", "Si", "Si", "Ge", "Ge", "Si", "Si", "Ge", "Ge", "Si", "Si", "Ge", "Ge", "Si", "Si", "Ge", "Ge", "Si", "Si", "Ge", "Ge", "Si", "Si", "Ge", "Ge", "Ge", "Si", "Si", "Ge", "Ge", "Si", "Ge", "Si", "Zr", "Ge", "Si", "Zr", "Ge", "Si", "Zr", "Zr", "Zn", "Zn", "Zn", "Zn", "Zn", "Zn", "Zr", "Zr", "Zn", "Zn", "Zr", "Zn", "Zn", "Zr", "Zn", "Zn", "Zr", "Zn", "Zn", "Zr"], "cartesian_positions_angstrom": [[-4.591, 2.978, -15.189], [-0.628, 0.259, -15.139], [-6.519, 4.394, -14.076], [-6.525, 1.614, -13.961], [-1.454, 3.03, -13.937], [-3.666, 0.227, -13.678], [-3.978, 3.057, -12.778], [-0.601, 5.58, -12.65], [-2.378, 1.536, -11.782], [-7.687, 2.936, -11.734], [-5.316, 4.572, -11.298], [-5.506, 1.733, -10.765], [-2.158, 4.162, -10.686], [-7.771, 0.194, -10.037], [-1.956, 1.358, -9.513], [-4.054, 0.132, -9.226], [-5.908, 2.602, -8.099], [-7.721, 4.242, -7.998], [-1.881, 2.883, -7.767], [-4.004, 3.98, -7.573], [-3.941, 0.05, -5.821], [0.021, -0.029, -5.928], [-5.917, 1.42, -5.947], [-1.92, 1.371, -5.872], [-1.96, 2.772, -3.921], [-5.881, 2.772, -3.921], [-3.921, 4.158, -3.921], [0.0, 4.158, -3.921], [0.0, 0.0, -1.96], [-3.921, 0.0, -1.96], [-1.96, 1.386, -1.96], [-5.881, 1.386, -1.96], [-5.881, 2.772, 0.0], [-1.96, 2.772, 0.0], [0.0, 4.158, 0.0], [-3.921, 4.158, 0.0], [-3.921, 0.0, 1.96], [0.0, 0.0, 1.96], [-5.881, 1.386, 1.96], [-1.96, 1.386, 1.96], [-1.96, 2.772, 3.921], [-5.881, 2.772, 3.921], [-3.921, 4.158, 3.921], [0.0, 4.158, 3.921], [-0.004, 0.007, 5.888], [-3.926, -0.015, 5.9], [-1.974, 1.378, 5.884], [-5.871, 1.391, 5.877], [-0.034, 4.091, 7.811], [-5.858, 2.782, 7.842], [-1.997, 2.727, 7.872], [-3.901, 4.196, 7.916], [-5.924, 1.286, 9.692], [-0.034, 5.454, 9.778], [-2.034, 1.415, 9.896], [-3.964, 5.438, 10.034], [-4.573, 3.018, 11.352], [-7.47, 4.172, 11.848], [-1.925, 2.902, 11.928], [-7.606, 1.421, 12.003], [-3.243, 4.894, 12.832], [-5.412, 1.448, 13.371], [-5.664, 4.255, 14.078], [-2.994, 1.689, 14.164], [-0.494, 0.083, 14.433], [-0.465, 2.953, 14.469], [-2.494, 4.352, 15.434], [-6.469, 1.546, 15.549], [-4.374, 2.963, 16.697], [-4.367, 0.178, 16.709], [-7.294, 4.332, 16.789], [-1.452, 1.519, 16.855], [-6.304, 1.557, 17.998], [-2.409, 4.32, 17.985], [-3.496, 1.57, 19.259], [-0.429, 2.959, 19.248], [-0.424, 0.148, 19.252], [-5.329, 4.328, 19.233], [-2.434, 4.325, 20.48], [-6.316, 1.564, 20.467], [-7.294, 4.333, 21.751], [-4.426, 0.154, 21.772], [-4.425, 2.978, 21.772], [-1.423, 1.536, 21.636]]}, "structure_relaxed_in_r2scan": {"lattice_angstrom": [[0.0, 5.545, 0.0], [-7.841, 0.0, 0.0], [-1.849, -1.452, 38.015]], "species": ["Zn", "Zn", "Zn", "Zn", "Zr", "Zr", "Ge", "Zn", "Si", "Ge", "Ge", "Zr", "Zr", "Si", "Si", "Ge", "Si", "Ge", "Si", "Ge", "Si", "Si", "Ge", "Ge", "Si", "Si", "Ge", "Ge", "Si", "Si", "Ge", "Ge", "Si", "Si", "Ge", "Ge", "Si", "Si", "Ge", "Ge", "Si", "Si", "Ge", "Ge", "Si", "Si", "Ge", "Ge", "Ge", "Si", "Si", "Ge", "Ge", "Si", "Ge", "Si", "Zr", "Ge", "Si", "Zr", "Ge", "Si", "Zr", "Zr", "Zn", "Zn", "Zn", "Zn", "Zn", "Zn", "Zr", "Zr", "Zn", "Zn", "Zr", "Zn", "Zn", "Zr", "Zn", "Zn", "Zr", "Zn", "Zn", "Zr"], "cartesian_positions_angstrom": [[-4.612, 2.937, -15.11], [-0.706, 0.247, -15.029], [-6.535, 4.39, -14.046], [-6.575, 1.583, -13.942], [-1.496, 3.065, -13.98], [-3.678, 0.184, -13.623], [-3.995, 3.005, -12.696], [-0.435, 5.571, -12.5], [-2.277, 1.55, -11.794], [-7.776, 2.955, -11.798], [-5.204, 4.544, -11.213], [-5.664, 1.726, -10.762], [-2.138, 4.16, -10.572], [-7.767, 0.133, -9.926], [-1.95, 1.323, -9.51], [-4.095, 0.218, -9.223], [-5.906, 2.617, -8.124], [-7.75, 4.192, -7.958], [-1.918, 2.852, -7.753], [-4.019, 4.02, -7.621], [-3.95, 0.037, -5.823], [0.019, -0.029, -5.922], [-5.917, 1.432, -5.967], [-1.935, 1.357, -5.855], [-1.96, 2.772, -3.921], [-5.881, 2.772, -3.921], [-3.921, 4.158, -3.921], [0.0, 4.158, -3.921], [0.0, 0.0, -1.96], [-3.921, 0.0, -1.96], [-1.96, 1.386, -1.96], [-5.881, 1.386, -1.96], [-5.881, 2.772, 0.0], [-1.96, 2.772, 0.0], [0.0, 4.158, 0.0], [-3.921, 4.158, 0.0], [-3.921, 0.0, 1.96], [0.0, 0.0, 1.96], [-5.881, 1.386, 1.96], [-1.96, 1.386, 1.96], [-1.96, 2.772, 3.921], [-5.881, 2.772, 3.921], [-3.921, 4.158, 3.921], [0.0, 4.158, 3.921], [-0.01, 0.004, 5.898], [-3.928, 0.003, 5.875], [-1.972, 1.382, 5.882], [-5.887, 1.402, 5.887], [-0.049, 4.118, 7.85], [-5.878, 2.798, 7.851], [-2.0, 2.728, 7.867], [-3.9, 4.2, 7.862], [-5.936, 1.311, 9.704], [-0.056, 5.49, 9.825], [-2.074, 1.455, 9.933], [-4.016, 5.412, 9.98], [-4.473, 2.993, 11.318], [-7.396, 4.209, 11.926], [-1.875, 2.891, 12.048], [-7.499, 1.484, 12.08], [-3.239, 4.954, 12.684], [-5.285, 1.459, 13.366], [-5.619, 4.249, 14.13], [-2.878, 1.578, 14.226], [-0.436, 0.013, 14.492], [-0.416, 2.946, 14.524], [-2.496, 4.306, 15.37], [-6.431, 1.501, 15.489], [-4.323, 2.912, 16.69], [-4.329, 0.142, 16.734], [-7.242, 4.319, 16.847], [-1.463, 1.553, 16.924], [-6.303, 1.542, 17.96], [-2.394, 4.313, 17.969], [-3.506, 1.493, 19.263], [-0.427, 2.924, 19.245], [-0.414, 0.104, 19.242], [-5.344, 4.243, 19.185], [-2.44, 4.247, 20.473], [-6.319, 1.499, 20.433], [-7.251, 4.272, 21.708], [-4.474, 0.088, 21.717], [-4.466, 2.949, 21.695], [-1.417, 1.462, 21.565]]}}], "notes_on_the_results": {"notes": ["in all of its cells the two crystals have mixed, so the interface isn't abrupt: the barrier there is that of the mixed layer found, and not of the contact's own crystal and face, and the interface energy includes the heat of that reaction, as far as this thin cell and short search let it go", "the search could add or remove atoms at the chemical potentials given, as if from a reservoir, and the interface energy includes what that gained; had the two crystals been their only source, with pure elements left over, the same cells would give 0.51 J/m², or less if those elements reacted in turn"]}, "run_times": ["structure search with the learned potential PET-MAD, 3 runs (84 to 189 atoms): 314 to 729 s each on 16 vCPUs (Intel Xeon).", "r²SCAN relaxation in our DFT code, 3 runs (84 to 189 atoms): 109 to 447 s each on 16 vCPUs (AMD EPYC, Intel Xeon).", "r²SCAN single point in our DFT code (178 atoms): 297 s on 60 vCPUs (AMD EPYC).", "r²SCAN single point in our DFT code (189 atoms): 146 s on 60 vCPUs (Intel Xeon).", "r²SCAN single point in our DFT code (84 atoms): 175 s on 16 vCPUs (Intel Xeon)."]}